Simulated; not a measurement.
{"formula": "TlTaS3", "space_group": "Pnma", "property": "surface energy and band edges", "of": {"face": "(1 0 0)", "termination": "Tl (out of TlS), with S at 2.03 Å, half a plane of S at 2.54 Å, Ta at 3.40 Å, TlS at 4.69 Å, S (out of TlS) at 5.10 Å and Ta at 6.41 Å beneath it as cut"}, "method": {"name": "r²SCAN on a slab, with HSE06 for the band edges that are marked so", "program": "dft", "known_error": "In our tests on ten faces, ionisation energies were on average 0.4 eV off in HSE06 and 0.8 in r²SCAN, and up to 1.1 and 1.7 too low (MgO), and seven faces' affinities 0.3 and 0.4 eV off on average, and up to 0.9 and 1.2; the surface energy is untested."}, "notes": ["The band edges are the crystal's own, and leave out the face's states in the gap.", "The cut isn't flat, but goes round some atoms.", "The cut breaks 27.5 Tl–S (3.23 to 3.43 Å) bonds per nm², for the two new faces together.", "The slab is bare and stoichiometric. A learned potential (PET-OMat) chose its cut and starting positions, from which r²SCAN relaxed it, with its middle held. A reconstruction may have been missed."], "caution": "Some of these results are doubtful; see the notes after them.", "structure": {"cell": {"a": 9.34, "b": 3.519, "c": 14.456}, "sites": [["Tl", "4c", 0.0253, 0.25, 0.1726], ["Ta", "4c", 0.3389, 0.25, 0.9305], ["S", "4c", 0.2461, 0.25, 0.7875], ["S", "4c", 0.3082, 0.25, 0.5], ["S", "4c", 0.479, 0.25, 0.0982]], "relaxed_in": "r²SCAN", "starting_structure": "a measured one from the Crystallography Open Database", "slab": {"atoms": 60, "thickness_A": 28.0, "surface_cell": {"a": 3.52, "b": 14.46, "gamma": 90.0}}}, "values": {"surface_energy_J_per_m2": 0.27, "ionisation_energy_eV": 4.52, "electron_affinity_eV": 3.8, "ionisation_energy_hse06_eV": 4.68, "electron_affinity_hse06_eV": 3.58, "gap_at_face_eV": 0.43, "empty_surface_states_below_conduction_bottom_eV": 0.29, "tensile_surface_stress_averaged_over_directions_N_per_m": 0.1, "outer_atoms_move_out_from_slab_middle_A": {"Tl": -0.34}}, "ground_state": {"method": "r²SCAN", "program": "dft", "energy_above_hull_meV_per_atom": 0, "magnetic_order": "none"}, "notes_on_the_results": {"notes": ["Those differ slightly, which adds to the error of any difference between the runs, and can by itself fail a check.", "The values leave out spin–orbit coupling, which takes the crystal's gap from 0.72 to 0.73 eV, and can move both band edges.", "The remaining notes are on the crystal's structure and ground state.", "Without spin–orbit coupling, a narrow gap in r²SCAN of a compound of Sb, Te, Hg or Tl can be too wide as well as too narrow."]}, "run_times": {"this_property": ["The learned potential PET-OMat, first guess at the structure, which DFT may not use (20 atoms): 12 s on 4 vCPUs (AMD EPYC).", "The learned potential PET-OMat, screening and relaxations of candidate slabs, 3 runs (at most 128 atoms): from 68 s (1 face) to 5.7 min (14 faces) on 16 vCPUs, summing to 9.2 min.", "r²SCAN relaxation in a fixed cell, 8 runs (cell with vacuum, 7 steps): from 23 s (20 atoms, 21 k-points) to 2.8 min (60 atoms, 14 k-points) on 16 vCPUs, summing to 11 min.", "r²SCAN single point, 7 runs: from 22 s (20 atoms, 72 k-points) to 46 s (40 atoms, 5 k-points, cell with vacuum) on 4 vCPUs (Intel Xeon), summing to 3.8 min.", "r²SCAN single point, 8 runs (cell with vacuum): from 27 s (40 atoms, 10 k-points) to 76 s (60 atoms, 16 k-points) on 16 vCPUs (Intel Xeon), summing to 6.0 min.", "r²SCAN single point with band energies, 4 runs (bands at 23 k-points, cell with vacuum): from 72 s (40 atoms, 24 k-points) to 3.5 min (60 atoms, 16 k-points) on 16 vCPUs (Intel Xeon), summing to 8.6 min.", "r²SCAN single point with band energies, 2 runs (20 atoms, bands at 1 k-point): 20 s (32 k-points) and 20 s (48 k-points) on 4 vCPUs (Intel Xeon).", "HSE06 single point with band energies (20 atoms, 32 k-points, bands at 3 k-points): 24 s on 32 vCPUs (Intel Xeon).", "HSE06 single point (20 atoms, 32 k-points): 76 s on 32 vCPUs (AMD EPYC).", "HSE06 single point, 4 runs (cell with vacuum): from 41 s (20 atoms, 10 k-points) to 4.1 min (40 atoms, 10 k-points) on 16 vCPUs (Intel Xeon), summing to 8.8 min.", "Together these used 13 vCPU-hours.", "These runs were for 4 cuts of its faces together."]}}